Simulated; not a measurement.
{"formula": "Mo3Si", "space_group": "Pm-3n", "property": "pair of antisites", "of": {"defect": "Mo and Si on each other's sites", "charge": 0}, "method": {"name": "r²SCAN supercell, relaxed in a fixed cell", "program": "dft", "known_error": "It wasn't checked against measurement; in seven tests a larger cell changed it by up to 0.34 eV, and may change it by more where the two atoms aren't neighbours or leave their sites."}, "notes": ["Two nearby atoms of unlike elements, from among Mo and Si, were exchanged in a supercell of 64 atoms that repeats every 9.8 Å, and all atoms were relaxed in the fixed cell."], "values": {"energy_to_exchange_two_nearby_atoms_eV": 3.24}, "structure": {"cell": {"a": 4.885}, "sites": [["Mo", "6c", 0.25, 0, 0.5], ["Si", "2a", 0, 0, 0]], "relaxed_in": "r²SCAN", "starting_structure": "a measured one from the Crystallography Open Database"}, "ground_state": {"method": "r²SCAN", "program": "dft", "energy_above_hull_meV_per_atom": 0, "magnetic_order": "none"}, "notes_on_the_results": {"notes": ["The pair is Mo–Si (2.73 Å), whose exchange takes 3.24 eV.", "The mean distance to the atoms that were nearest to each site goes from 2.63 to 2.61 Å with Si on Mo's site and from 2.73 to 2.76 Å with Mo on Si's site.", "A learned potential (PET-OMat) gave DFT its first guess, and found no other low minimum by pushing the atoms around this pair, leaving aside any in which it goes back."]}, "run_times": {"this_property": ["The learned potential PET-OMat, relaxations of a supercell with an antisite pair (64 atoms, 1 defect position): 20 s on 16 vCPUs (AMD EPYC).", "r²SCAN relaxation in a fixed cell, 2 runs (64 atoms, 3×3×3 k-mesh): 7.6 min (4 steps) and 9.5 min (7 steps) on 16 vCPUs.", "r²SCAN single point, 3 runs (64 atoms): from 4.5 min (3×3×3 k-mesh, spin-polarised) to 19 min (256 k-points) on 16 vCPUs, summing to 30 min.", "r²SCAN single point, 2 runs (8 atoms): 3 s (6×6×6 k-mesh) and 11 s (2,048 k-points) on 4 vCPUs (Intel Xeon).", "Together these used 13 vCPU-hours.", "Its runs, timed or not, include those on the perfect crystal."]}}